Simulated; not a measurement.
{"formula": "SrMgPt", "space_group": "P-62m", "property": "Bader charges", "method": {"name": "r²SCAN, with Bader's analysis of the density", "program": "our DFT code", "known_error": "In our tests on over 100 crystals, our DFT code's and VASP's mean charges of an element differed by 0.01 e in the median, and by about 0.3 e at most, in perchlorates, where our DFT code's match a calculation with all the electrons."}, "notes": ["Sites are numbered by element in the order of the structure's list, and are given only where an element's atoms differ by 0.05 e or more.", "A Bader charge is not an oxidation state: in a salt it's usually smaller, and in an alloy it also counts how the atoms share the space.", "Our own script averages the atoms' charges, and gives any maximum of the density on a bond between two like atoms of a non-metal or metalloid to those atoms.", "Electrons between the atoms, as in an electride, count as an atom's unless the density has a maximum there.", "The values leave out spin–orbit coupling."], "caution": "The crystal's structure or ground state is in some doubt; see the notes after the results.", "values": {"mean_charges_e": {"Sr": 1.3, "Mg": 1.34, "Pt": -2.64}, "charges_of_unlike_sites_e": {"Pt1": -3.29, "Pt2": -2.32}, "mean_basin_volumes_Å3": {"Sr": 19.1, "Mg": 9.1, "Pt": 43.7}}, "structure": {"cell": {"a": 7.542, "c": 4.379}, "sites": [["Sr", "3f", 0.4167, 0, 0], ["Mg", "3g", 0.7626, 0, 0.5], ["Pt", "1a", 0, 0, 0], ["Pt", "2d", "1/3", "2/3", 0.5]], "relaxed_in": "r²SCAN", "starting_structure": "a calculated one from the Open Quantum Materials Database"}, "ground_state": {"method": "r²SCAN", "program": "our DFT code", "energy_above_hull_meV_per_atom": 29, "magnetic_order": "none"}, "notes_on_the_results": {"notes": ["The remaining notes are on the crystal's structure and ground state.", "The crystal lies 29 meV per atom above another structure of this formula, one from OQMD in space group P4/nmm.", "Another structure of this formula, one from the Materials Project in space group Pnma, lies 25 meV per atom below the crystal."]}, "run_times": {"this_property": ["Our DFT code, r²SCAN single point with Bader charges (9 atoms, 539 k-points): 47 s on 4 vCPUs (Intel Xeon)."]}}